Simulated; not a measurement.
{"formula": "SrTiO3", "space_group": "Pm-3m", "property": "a dopant's or impurity's charge states, levels and formation energy", "of": {"defect": "Ba on Ti's site"}, "series": ["Guests on Ti's site in SrTiO3 (Pm-3m)", "Ba on Ti's site in different crystals"], "results": {"r²SCAN": {"method": {"name": "r²SCAN supercell at one k-point, searched from several starting structures in PBEsol, corrected for its size, and set against HSE06's band edges, with the energies of the states that are stable or nearly so from a larger supercell of 130 atoms", "program": "VASP 6.6.1 for the supercells and the alignment of the band edges, and our DFT code for the host's permittivities, gap in HSE06 and competing phases, with our own scripts for the search, the relaxations and the size correction", "known_error": "As it's run here, against 16 measured levels of s and p elements on a site (12 in Si or Ge), this method was 0.09 eV off on average, or 7% of the gap (34% at worst), where guessing mid-gap is 31% off. That passed our mark. It gave no value for 2 more. The tests of the method as it's run here weren't blind: the calculation, and our rules for which values count, were refined after results on those cases had been seen, though nothing was fitted to them. Formation energies were checked only for 8 interstitial 3d metals in Si, and were 0.43 eV (16%) from measured ones on average, and mostly too low.", "formation_energies": "They are VASP's, all lowered by 0.14 eV, which is our DFT code's difference from it on single points at a charge of −2, each with its own elements. That is because VASP's PAW files here are lighter."}, "values": {"host_band_gap_in_HSE06_eV": 3.33, "stable_charges": [0, -2], "further_charges_may_be_stable": true, "transition_levels": [{"charges": "0/-2", "above_valence_band_eV": 1.48, "below_conduction_band_eV": 1.86}], "formation_energy_with_fermi_level_at_valence_band_top_eV": {"0": 5.65, "-1": 7.35, "-2": 8.6}, "formation_energy_with_fermi_level_in_mid_gap_eV": 5.27, "growth_for_these_energies": {"favours_the_defect": "most", "chemical_potentials_from_elements_at_0_K_eV": {"Ba": -4.87, "Ti": -8.87}, "in_equilibrium_with": ["O₂ gas at 1000 K and 1 bar", "solid BaTiO₃ from the Materials Project", "solid Sr₄Ti₃O₁₀ from the Materials Project"]}}, "bader_charges": {"method": "Bader's partition of r²SCAN's density in our DFT code, on VASP's structures and spins, in units of e. They are usually much smaller than formal charges.", "by_the_cell's_charge": {"0": {"guest": 1.48, "nearest_neighbours": [{"element": "O", "count": 6, "mean_charge": -1.18, "in_the_perfect_crystal": -1.32}]}, "−2": {"guest": 1.46, "nearest_neighbours": [{"element": "O", "count": 6, "mean_charge": -1.27, "in_the_perfect_crystal": -1.32}]}}}, "second_code": {"method": "Our DFT code repeated the stable states in r²SCAN as single points on VASP's structures and spins, with its own PAW files and its own energies of the elements. It then searched each for a lower electronic state, with the spin free and the atoms held. The structures, the band edges, any change in a larger supercell and any hydrogen-like estimate are taken from the first calculation, so those aren't checked.", "levels_above_valence_band": {"(0/−2)": {"VASP_eV": 1.48, "dft_eV": 1.47, "difference_as_percent_of_the_gap": -0.2}}, "formation_energy_from_the_elements_in_mid_gap": {"VASP_eV": 9.41, "dft_eV": 9.28, "difference_as_percent": -1.5}, "search_by_charge": {"0": "It found no state more than 0.05 eV lower.", "−2": "It found no state more than 0.05 eV lower."}}}, "HSE06": {"method": {"name": "HSE06 supercell at one k-point, with the atoms relaxed from where r²SCAN left them after a search in PBEsol, and corrected for its size, with r²SCAN's changes of energy in a larger supercell of 130 atoms", "program": "Our DFT code, after the semilocal runs in VASP 6.6.1, with our own scripts for the search, the relaxations and the size correction", "known_error": "As it's run here, against 18 measured levels of s and p elements on a site (13 in Si or Ge), this method was 0.08 eV off on average, or 9% of the gap (36% at worst), and mostly too high, where guessing mid-gap is 32% off. That passed our mark. The tests of the method as it's run here weren't blind: the calculation, and our rules for which values count, were refined after results on those cases had been seen, though nothing was fitted to them."}, "values": {"host_band_gap_eV": 3.33, "stable_charges": [0, -2], "further_charges_may_be_stable": true, "transition_levels": [{"charges": "0/-2", "above_valence_band_eV": 1.49, "below_conduction_band_eV": 1.84}]}}, "DD-RSH-CAM": {"method": {"name": "DD-RSH-CAM supercell at one k-point, with the atoms relaxed from where r²SCAN left them after a search in PBEsol, and corrected for its size, with r²SCAN's changes of energy in a larger supercell of 130 atoms", "program": "Our DFT code, after the semilocal runs in VASP 6.6.1, with our own scripts for the search, the relaxations and the size correction", "known_error": "As it's run here, against 16 measured levels of s and p elements on a site (13 in Si or Ge), this method was 0.10 eV off on average, or 10% of the gap (42% at worst), and mostly too high, where guessing mid-gap is 31% off. That passed our mark. It gave no value for 2 more. The tests of the method as it's run here weren't blind: the calculation, and our rules for which values count, were refined after results on those cases had been seen, though nothing was fitted to them."}, "values": {"host_band_gap_eV": 4.27, "stable_charges": [0, -2], "further_charges_may_be_stable": true, "transition_levels": [{"charges": "0/-2", "above_valence_band_eV": 2.05, "below_conduction_band_eV": 2.22}]}}}, "formation_energy_from_the_elements_in_mid_gap": {"about": "The guest comes from its element at 0 K, and any atom that it replaces returns to its own, so no compound limits their chemical potentials. The Fermi level is in the middle of HSE06's gap, and each method has its own lowest charge there. The elements have r²SCAN's structures and magnetic orders in each method, but for weak moments and moves worth under 0.05 eV, and any change that r²SCAN found in a larger supercell is added in each. Unless it's noted otherwise, the r²SCAN and rev-vdW-DF2 values are VASP's, shifted by our DFT code's difference from it on single points in r²SCAN. The HSE06 value comes from the same code and supercells as its levels, with no dispersion forces. The rev-vdW-DF2 value comes from single points in VASP on r²SCAN's structures and spins, at each charge within 0.5 eV of the lowest in r²SCAN. HSE06's and rev-vdW-DF2's formation energies haven't been checked against measurements. HSE06's value rests on elemental Ti, and a hybrid is poorly suited to a metal with partly filled d bands.", "r²SCAN": {"program": "VASP, shifted towards our DFT code", "charge": -2, "energy_eV": 9.28}, "HSE06": {"program": "our DFT code", "charge": -2, "energy_eV": 9.07, "by_charge_with_fermi_level_at_valence_band_top_eV": {"0": 9.42, "−2": 12.4}}, "rev-vdW-DF2": {"program": "VASP, shifted towards our DFT code", "charge": -2, "energy_eV": 8.51}, "agreement": {"on_the_sign": "they agree", "spread_eV": 0.77, "spread_as_percent_of_the_mean_size": 9}}, "explaining_quantities": {"about": "These are for the first supercell, and the charges that came out stable, except those whose energy is only an estimate. Each functional relaxes from the last one's structure, and stops once it's predicted to gain under 8 meV more (16 in r²SCAN, after its first step), so distances may be a few hundredths of an Å off its own minimum, or still the last one's. One k-point can split bonds that should be equal, by as much as 6% for a soft centre in a narrow gap, and so a splitting of that size doesn't show a real distortion. A guest's move off its site may be false too. Orbitals are Kohn–Sham ones at the supercell's one k-point, which misses the band edges, and count from that functional's own valence-band top with no correction for the cell's charge, so they aren't transition levels. The nearest atoms needn't all be bonded.", "host_band_edges_on_r²SCAN's_structure_with_the_mean_potentials_aligned": {"r²SCAN": {"valence_band_top_eV": 0.0, "conduction_band_bottom_eV": 2.24}, "HSE06": {"valence_band_top_eV": -0.7, "conduction_band_bottom_eV": 2.63}}, "r²SCAN": {"moments_and_shares": "within VASP's atomic spheres", "nearest_atoms_of_the_replaced_atom_Å": {"O": [1.95, 1.95, 1.95, 1.95, 1.95, 1.95]}, "by_charge": {"0": {"nearest_atoms_Å": {"O": [2.32, 2.33, 2.37, 2.39, 2.49, 2.75]}, "guest_off_its_site_Å": 0.74, "largest_move_of_a_host_atom_Å": 1.56, "the_cell's_moment_μB": 0, "highest_filled_orbital": {"eV": -0.35, "percent_on_the_guest": 1}, "lowest_empty_orbital": {"eV": 2.83, "percent_on_the_guest": 0}}, "-2": {"nearest_atoms_Å": {"O": [2.3, 2.3, 2.3, 2.45, 2.48, 2.49]}, "guest_off_its_site_Å": 0.54, "largest_move_of_a_host_atom_Å": 0.9, "the_cell's_moment_μB": 0, "highest_filled_orbital": {"eV": -0.09, "percent_on_the_guest": 7}, "lowest_empty_orbital": {"eV": 2.84, "percent_on_the_guest": 0}}}}, "HSE06": {"moments_and_shares": "Hirshfeld's and Voronoi's, in our DFT code", "nearest_atoms_of_the_replaced_atom_Å": {"O": [1.95, 1.95, 1.95, 1.95, 1.95, 1.95]}, "by_charge": {"0": {"nearest_atoms_Å": {"O": [2.37, 2.38, 2.49, 2.75]}, "guest_off_its_site_Å": 0.71, "largest_move_of_a_host_atom_Å": 1.55, "the_cell's_moment_μB": 0, "highest_filled_orbital": {"eV": -0.41, "percent_on_the_guest": 1}, "lowest_empty_orbital": {"eV": 4.01, "percent_on_the_guest": 0}}, "-2": {"nearest_atoms_Å": {"O": [2.31, 2.31, 2.31, 2.45, 2.47, 2.48]}, "guest_off_its_site_Å": 0.49, "largest_move_of_a_host_atom_Å": 0.88, "the_cell's_moment_μB": 0, "highest_filled_orbital": {"eV": -0.21, "percent_on_the_guest": 7}, "lowest_empty_orbital": {"eV": 4.03, "percent_on_the_guest": 0}}}}, "DD-RSH-CAM": {"moments_and_shares": "Hirshfeld's and Voronoi's, in our DFT code", "nearest_atoms_of_the_replaced_atom_Å": {"O": [1.95, 1.95, 1.95, 1.95, 1.95, 1.95]}, "by_charge": {"0": {"nearest_atoms_Å": {"O": [2.33, 2.33, 2.37, 2.38, 2.49, 2.75]}, "guest_off_its_site_Å": 0.69, "largest_move_of_a_host_atom_Å": 1.54, "the_cell's_moment_μB": 0, "highest_filled_orbital": {"eV": -0.4, "percent_on_the_guest": 1}, "lowest_empty_orbital": {"eV": 4.97, "percent_on_the_guest": 1}}, "-2": {"nearest_atoms_Å": {"O": [2.31, 2.31, 2.31, 2.45, 2.46, 2.48]}, "guest_off_its_site_Å": 0.44, "largest_move_of_a_host_atom_Å": 0.85, "the_cell's_moment_μB": 0, "highest_filled_orbital": {"eV": -0.21, "percent_on_the_guest": 7}, "lowest_empty_orbital": {"eV": 4.98, "percent_on_the_guest": 0}}}}}, "structure": {"host": {"relaxed_in": "r²SCAN", "relaxed_by": "our DFT code", "cell": {"a": 3.907}, "sites": [["Sr", "1a", 0, 0, 0], ["Ti", "1b", 0.5, 0.5, 0.5], ["O", "3c", 0, 0.5, 0.5]], "starting_structure": "a measured one from the Crystallography Open Database"}, "defect_in_r²SCAN": {"supercell_vectors_Å": [[3.907, 7.813, 3.907], [3.907, 3.907, -7.813], [-3.907, 7.813, -3.907]], "the_16_nearest_atoms_from_the_guest_by_charge_Å": {"0": [["O", -1.2, -1.99, 0.0], ["O", -0.75, 0.47, -2.15], ["O", -0.88, 0.02, 2.2], ["O", -0.55, 2.32, 0.23], ["O", 2.07, 0.14, 1.37], ["O", -2.73, 0.37, -0.02], ["Sr", 1.3, -2.01, -2.13], ["O", 2.67, 0.11, -1.84], ["Sr", 1.22, -1.98, 2.3], ["Sr", 1.24, 2.29, -2.01], ["Ti", 3.38, 0.17, -0.14], ["Sr", 1.26, 2.34, 2.14], ["O", 1.2, -3.39, 0.02], ["O", 2.99, 2.13, -0.06], ["Sr", -2.64, -1.69, -1.95], ["Sr", -2.67, -1.72, 2.0]], "-2": [["O", -0.09, 1.09, -2.02], ["O", 2.04, 0.29, 1.02], ["O", -1.1, -2.0, 0.32], ["O", -2.38, 0.59, 0.1], ["O", -0.55, 0.18, 2.41], ["O", -0.11, 2.44, 0.49], ["Sr", 1.87, -1.78, -1.84], ["Sr", -2.39, -1.69, -1.73], ["Sr", 1.7, -1.68, 2.43], ["Sr", 1.81, 2.46, -1.6], ["O", 1.57, -3.15, 0.22], ["Ti", -0.32, -3.6, 0.32], ["Sr", -2.25, 2.33, -1.67], ["O", -0.17, -1.53, -3.32], ["Sr", -2.35, -1.57, 2.33], ["Sr", 1.68, 2.34, 2.27]]}}}, "notes": {"on all the methods": ["The perfect crystal gains by a distortion that a defect or a carrier set off in another calculation, so it is probably unstable at 0 K. These numbers count from the undistorted form, and a state whose cell has taken up that distortion comes out too low.", "Charges from 0 to −2 were calculated, in a supercell of 60 atoms whose images lie 9.6 Å apart. There, at one mean-value k-point, away from Γ, VASP relaxed 49 defect structures with PBEsol, and then, with r²SCAN, the best at each charge that the defect held. A relaxation stops, often at its first step in the second functional, once it is predicted to gain under 4 meV more in the first or 8 meV in the second (16 after its first step), and that gain is counted. One that runs out of steps may have up to 50 meV left. The size correction (after Kumagai and Oba) uses a static permittivity taken as over 200. In our DFT code's perturbation theory with r²SCAN a polar vibration is imaginary, at 91i cm⁻¹, so the crystal has no static permittivity of its own, and that vibration is taken as real and very soft. Of the structures in PBEsol, 36 began from random distortions, at charges of 0, −1 and −2. Where PBEsol left other forms near the best there, the lowest few were relaxed in r²SCAN too. That stage found no clearly lower state that is counted.", "No run was made at a positive charge, since the search stops where PBEsol shows no level of the defect's own for more holes, so such a state isn't ruled out.", "This Ba has no valence electron left to give once the defect's charge is −2, so at 0 the further holes are on the host's atoms.", "Only the nearest neighbours are listed, so longer bonds may be left out.", "Every value leaves out spin–orbit coupling, which in r²SCAN narrows the host's gap by 0.02 eV (1%).", "The host was relaxed with its symmetry kept. On a coarser k-mesh that both codes took, VASP's gap with the supercell's PAW files differs from our DFT code's in HSE06 by −0.077 eV (−2.3%), and in DD-RSH-CAM by −0.089 eV (−2.1%). The conduction-band bottom is set by our DFT code's gap, so depths below it from VASP's cells would change by as much against VASP's own.", "DD-RSH-CAM's share of exact exchange comes from the electronic permittivity in r²SCAN, and wasn't made self-consistent. Fitted to the screening in the random-phase approximation on r²SCAN's bands, its inverse range is 1.43 Å⁻¹.", "The search can still miss a lower structure. In 91 settled defects of a random sample, twelve further random starting structures at each charge that they held lowered the least energy at some Fermi level by over 0.1 eV in 11, in r²SCAN's first supercell. The median of those falls was 0.4 eV (17% of the gap), and the largest 1.9 eV. Counting unstable charges too, 27 of 424 states fell by over 0.1 eV. This record's values include no such further random structures.", "To scale any error here, 0.1 eV is 3% of this crystal's gap in HSE06. The tests and other runs of ours that the methods' notes cite mostly used earlier builds of the programs."], "on r²SCAN": ["Aligned by the mean electrostatic potential, HSE06's valence-band top lies 0.70 eV below r²SCAN's, and its conduction-band bottom 0.39 eV above r²SCAN's, whose gap is 2.24 eV with the supercell's settings. Unless it is said below, a deep level stays put while those edges move, so its depth changes by that edge's shift.", "With r²SCAN, VASP also relaxed the states that are stable or nearly so in a larger supercell, of 130 atoms whose images lie 12.4 Å apart, and corrected them likewise. That changed their energies by −0.14 eV at 0, −0.31 eV at −1 and −0.15 eV at −2. The results include those changes, while the structures and the relaxation that follows a capture are the first cell's. Any other charge takes the change of the nearest one that was repeated. Counting from the valence-band top, the first cell alone gave (0/−2) at 1.48 eV. A still larger cell might move the formation energy by up to as much again, either way.", "The level (0/−2) takes more than one electron at once (negative U), and there the charge −1 lies 0.22 eV higher.", "At a charge of −2, it has 6 O at 2.30 to 2.49 Å, where Ti had 6 O at 1.95 Å, and lies 0.5 Å off the site, and 3 O atoms have moved 0.8 to 0.9 Å off their sites. At a charge of 0, it has 6 O at 2.32 to 2.75 Å, where Ti had 6 O at 1.95 Å, and lies 0.7 Å off the site, and one O atom has moved 1.6 Å away from the defect's site, and two O have formed a bond of 1.47 Å.", "At a charge of −1 the defect can capture a hole from the valence-band top, which frees 1.69 eV. Its luminescence isn't settled, since in one parabola the forces would account for under half of the relaxation within the cell (as where a bond forms or breaks, or more rarely where one k-point sets the two states' unlike orientations apart in energy). The atoms then move, by 6.8 amu^½ Å in mass-weighted distance. Any error in HSE06's gap passes into these energies. The two charges' structures weren't found in matching places and orientations, and copies that are alike in the crystal can differ in energy in this supercell at its one k-point. So the final state was relaxed again from its copy nearest the initial structure, and ended 0.08 eV higher. This capture is at the level (0/−1), 1.69 eV above the valence-band top and 1.64 eV below the conduction-band bottom. That isn't among the levels above, since the state at a charge of −1 misses being stable by 0.22 eV where it comes nearest. In that state, with one unpaired electron and 82% of the atoms' spin on two O, it has 6 O at 2.31 to 2.57 Å, where Ti had 6 O at 1.95 Å, and lies 0.6 Å off the site, and one O atom has moved 1.1 Å away from the defect's site.", "O₂ is taken as no richer than at 1000 K and 1 bar, and all else is at 0 K.", "The supercell's shape and volume were held, and the strain around this Ba reaches its images, so the formation energies may be too high or too low.", "In such a compound of Ti, HSE06's gap may be too wide as well as too narrow, and the levels' depths err with it. The edges' error also passes into the formation energies of charged states, and of those with a shallow or localised carrier.", "The chemical potentials rest on energies at 0 K in r²SCAN, by our DFT code, of the elements, the host and any competing phases, each relaxed within its symmetry and searched for lower magnetic states in small cells. Those phases were picked from lists of known and predicted crystals by earlier calculations and learned potentials' estimates, so one may have been missed. Unmeasured cells that seem to be only the host with a little of the guest weren't counted.", "Between the charges 0 and −2 this Ba's Bader charge changes by only 0.02 e, so the carriers that make that difference probably lie mostly on the host's atoms."], "on HSE06": ["Our DFT code then relaxed the perfect cell and four of the defect's structures in HSE06, on the same lattice. The perfect cell's atoms hardly moved. The valence-band top is the perfect cell's highest level, moved by HSE06's step from its k-point to the true top, and the gap of 3.3 eV is HSE06's by our DFT code.", "At each structure's end our DFT code searched for a lower electronic state, with the net spin free. The atoms were held in that search, so it can miss a state that is lower only once they have moved. For the states that count it found none more than 0.03 eV lower.", "With r²SCAN, VASP also relaxed the states that are stable or nearly so in a larger supercell, of 130 atoms whose images lie 12.4 Å apart, and corrected them likewise. That changed their energies by −0.14 eV at 0, −0.31 eV at −1 and −0.15 eV at −2. HSE06 wasn't run in that cell, and its energies at those charges are given the same changes. Any other charge takes the change of the nearest one that was repeated.", "As the Fermi level rises through the gap, the defect's charge goes from 0 to −2. (0/−2) lies 1.49 eV above the valence-band top and 1.84 eV below the conduction-band bottom. It takes more than one electron at once (negative U), and there the charge −1 lies 0.37 eV higher. No positive state was found to be stable in the gap.", "Counting from the valence-band top, the study from r²SCAN's energies, in the same gap, has (0/−2) at 1.48 eV.", "At a charge of −2, it has 6 O at 2.31 to 2.48 Å, where Ti had 6 O at 1.95 Å, and lies 0.5 Å off the site, and 3 O atoms have moved 0.8 to 0.9 Å off their sites.", "The defect's own relaxation in HSE06 gained 0.10 eV at 0, 0.11 eV at −1 and 0.08 eV at −2.", "The following capture's numbers are only for information, and aren't settled, since one of its two states isn't counted as stable. At a charge of −1 the defect can capture a hole from the valence-band top, which frees 1.87 eV. The atoms then move, by 5.0 amu^½ Å in mass-weighted distance, and give 2.55 eV to phonons, which is more than that, so it gives off no light. Of that relaxation, 0.28 eV is the correction for the cell's size, mostly for the ions' polarisation beyond it. The motion and its forces are only those within the cell. By the forces that set off that motion, the phonons' mean energy is 30 meV, and so the Huang–Rhys factor is 86. The two states' parabolas cross 0.05 eV up, which is the classical barrier to capture without light. Any error in HSE06's gap passes into these energies. This capture is at the level (0/−1), 1.87 eV above the valence-band top and 1.46 eV below the conduction-band bottom. That isn't among the levels above, since the state at a charge of −1 misses being stable by 0.37 eV where it comes nearest. In that state, with one unpaired electron and 85% of the atoms' spin on two O, it has 6 O at 2.31 to 2.58 Å, where Ti had 6 O at 1.95 Å, and lies 0.6 Å off the site, and one O atom has moved 1.2 Å away from the defect's site.", "In such a compound of Ti, HSE06's gap may be too wide as well as too narrow, and the levels' depths err with it."], "on DD-RSH-CAM": ["Our DFT code then relaxed the perfect cell and four of the defect's structures in DD-RSH-CAM, on the same lattice. The perfect cell's atoms hardly moved. The valence-band top is the perfect cell's highest level, moved by DD-RSH-CAM's step from its k-point to the true top, and the gap of 4.3 eV is DD-RSH-CAM's by our DFT code. DD-RSH-CAM's share of exact exchange falls from 100% at short range to 18% at long range, which is the inverse of the crystal's electronic permittivity, and is half way between at 0.3 Å. Where a band edge is made of d levels whose shell isn't full, DD-RSH-CAM's gap can be far too wide: by 1 to 3 eV in the monoxides from MnO to NiO (Liu et al., 2020, J. Phys.: Condens. Matter 32, 015502). In our tests it is 0.7 eV too wide in TiO₂, whose shell is empty, and in LiCoO₂, whose cobalt has no moment, it is 6.5 eV where HSE06 gives 4.2.", "At each structure's end our DFT code searched for a lower electronic state, with the net spin free. The atoms were held in that search, so it can miss a state that is lower only once they have moved. For the states that count it found none more than 0.03 eV lower.", "With r²SCAN, VASP also relaxed the states that are stable or nearly so in a larger supercell, of 130 atoms whose images lie 12.4 Å apart, and corrected them likewise. That changed their energies by −0.14 eV at 0, −0.31 eV at −1 and −0.15 eV at −2. DD-RSH-CAM wasn't run in that cell, and its energies at those charges are given the same changes. Any other charge takes the change of the nearest one that was repeated.", "As the Fermi level rises through the gap, the defect's charge goes from 0 to −2. (0/−2) lies 2.05 eV above the valence-band top and 2.22 eV below the conduction-band bottom. It takes more than one electron at once (negative U), and there the charge −1 lies 0.31 eV higher. No positive state was found to be stable in the gap.", "Counting from the valence-band top, the study from r²SCAN's energies, in HSE06's gap of 3.3 eV, has (0/−2) at 1.48 eV. That puts (0/−2) 1.86 eV below HSE06's conduction-band bottom.", "At a charge of −2, it has 6 O at 2.31 to 2.48 Å, where Ti had 6 O at 1.95 Å, and lies 0.4 Å off the site, and 3 O atoms have moved 0.8 to 0.9 Å off their sites. At a charge of 0, it has 6 O at 2.33 to 2.75 Å, where Ti had 6 O at 1.95 Å, and lies 0.7 Å off the site, and one O atom has moved 1.5 Å away from the defect's site, and two O have formed a bond of 1.41 Å.", "The defect's own relaxation in DD-RSH-CAM gained 0.22 eV at 0, 0.21 eV at −1 and 0.18 eV at −2.", "The following capture's numbers are only for information, and aren't settled, since one of its two states isn't counted as stable. At a charge of −1 the defect can capture a hole from the valence-band top, which frees 2.36 eV. Its luminescence isn't settled, since a carrier has a wide orbital, which in so small a cell gains too much by exchange with itself, so these numbers are only for information. The atoms then move, by 5.2 amu^½ Å in mass-weighted distance, and give 2.85 eV to phonons, which is more than that, so it gives off no light. Of that relaxation, 0.28 eV is the correction for the cell's size, mostly for the ions' polarisation beyond it. The motion and its forces are only those within the cell. By the forces that set off that motion, the phonons' mean energy is 35 meV, and so the Huang–Rhys factor is 80. The two states' parabolas cross 0.02 eV up, which is the classical barrier to capture without light. Any error in DD-RSH-CAM's gap passes into these energies. This capture is at the level (0/−1), 2.36 eV above the valence-band top and 1.91 eV below the conduction-band bottom. That isn't among the levels above, since the state at a charge of −1 misses being stable by 0.31 eV where it comes nearest. In that state, with one unpaired electron and 85% of the atoms' spin on two O, it has 6 O at 2.31 to 2.58 Å, where Ti had 6 O at 1.95 Å, and lies 0.5 Å off the site, and one O atom has moved 1.1 Å away from the defect's site."]}, "run_times": ["HSE06 single point, with a search for lower states, in our DFT code, 2 runs (60 atoms): 119 to 207 s each on 8 vCPUs (AMD EPYC).", "HSE06 relaxation, with a search for lower states, in our DFT code, 5 runs (60 atoms): 83 to 1,091 s each on 8 vCPUs (AMD EPYC, Intel Xeon).", "HSE06 band edges of the host in our DFT code (5 atoms): 6 s on 16 vCPUs (AMD EPYC).", "DD-RSH-CAM single point, with a search for lower states, in our DFT code, 2 runs (60 atoms): 174 to 386 s each on 8 vCPUs (AMD EPYC).", "DD-RSH-CAM relaxation, with a search for lower states, in our DFT code, 5 runs (60 atoms): 120 to 1,454 s each on 8 vCPUs (AMD EPYC).", "DD-RSH-CAM band edges of the host in our DFT code (5 atoms): 7 s on 16 vCPUs (AMD EPYC).", "HSE06 single point of a reference in our DFT code, 2 runs (1 to 2 atoms): 19 to 37 s each on 8 vCPUs (AMD EPYC).", "r²SCAN single point, with a search for lower states, in our DFT code, 3 runs (60 atoms): 39 to 98 s each on 8 vCPUs (AMD EPYC, Intel Xeon).", "r²SCAN single point of a reference in our DFT code, 2 runs (1 to 2 atoms): 2 to 6 s each on 8 vCPUs (AMD EPYC)."]}